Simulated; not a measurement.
{"material": "amorphous Al₂SiO₅", "defect": "interstitial Ag", "method": "These results are calculated by density functional theory, in the hybrid HSE06 unless a key names another functional. The film is modelled by 6 periodic cells, with no surface, which were chosen from 8 for a low energy, a wide gap and few dangling bonds. First the learned potential PET-MAD-S 1.6 quenched them from the melt at about 70 K/ps, with springs to keep hot anions from pairing. r²SCAN then aged each by keeping whichever of over 100 local disturbances lowered it, and r²SCAN+rVV10 relaxed it to zero stress. Plain r²SCAN then relaxed its atoms once more. Each site is a random hollow of a cell. The film only relaxes about the defect, and isn't melted or annealed with it, so an impurity that was there during growth may be bonded otherwise. The search can move the defect by a bond or more, and to another place at each charge. Our plane-wave PAW DFT code relaxed each charge at fixed volume and spin, first in r²SCAN (500 eV) from distorted starts and from the neighbouring charges' structures, and then in HSE06 (450 eV) from the best of those, at the k-point (¼, ¼, ¼), with Γ too for the band edges. Spin–orbit coupling and zero-point motion are left out. Charged cells have Kumagai and Oba's correction, and vertical levels that of Gake et al., both in our own code, with the film's dielectric constants from perturbation theory in r²SCAN, at Γ in one to three of its cells.", "known_error": "In our tests, mostly on vacancies, H and main-group guests in oxides and nitrides, a site's thermodynamic level in HSE06 moved by 0.05 eV in VASP at the same structures (root mean square), by 0.2 in a cell four times as large, and by 0.2 with 60% more starts, which moved a mean of six sites by 0.1. Most hardly moved, and a few by 1 eV or more. Those starts moved HSE06's vertical levels by 0.4 eV, and formation energies in both HSE06 and r²SCAN by 0.2, apart from two sites in Si₃N₄. Where we compared them, HSE06's gaps of such cells lay from about 1.5 eV under measured ones (SiO₂ and AlN) to about 1 over (Nb₂O₅), so whether a level near an edge is in a real film's gap isn't settled.", "check_against_measurements": "In HSE06, eleven vertical levels in amorphous oxides were 0.9 eV from measured absorption, photoemission and detrapping energies (root mean square), which misses our bar of 0.6, though an absorption also has the attraction that these leave out. The error in a change was 1.2 eV, against 2.1 for predicting none. HSE06's thermodynamic levels in two silicate glasses failed against redox potentials in melts: under 80% of pairs were in order, and changes were worse than predicting none. A melt compensates each charge and these cells don't, and the errors follow the defect's charge, by about 1 eV for each unit.", "warnings": ["Some of these results are doubtful; see the notes after them."], "definitions": "A level is the Fermi level at which two relaxed charges are equal in energy, whatever barrier lies between them. A vertical level keeps the atoms of its first charge, and has no attraction between electron and hole. Each method's edges are its own highest filled and lowest empty levels of the same cell with nothing added. They can be tail states, and they and the film's own traps can lie on the miscoordinated atoms that a fast quench leaves. U is the level at which a charge gains an electron less that at which it loses one. It is given only at sites where every carrier is on or beside the defect, and the spin on the Ag changes in both steps with no bond between anions made or broken, so its mean needn't be the difference of the mean levels. A carrier counts as spread if under about half of it lies in a sphere of 15 atoms' volume. So small a cell can't hold a shallow, hydrogen-like state. A state with no unpaired electron is spin-restricted. Each method has its own state of each charge, which is the lowest that it found, except that one with a spread carrier has to be 0.7 eV lower to count, and one with a carrier trapped elsewhere 0.5 eV. Charges that weren't tried can be lower, as the film itself can trap further carriers. A bond is any contact within 0.45 Å of the covalent radii's sum that no third atom bridges at over 80°. Formation energies have the Fermi level at the method's own valence edge, and exchange atoms with fcc Ag. They leave out what the glass itself gained, where undoing the defect shows a gain. If the Ag held all the change, its formal valence would be the charge. An atom's spin or share is that in its Voronoi cell.", "charges_tried": ["+2", "+1", "0", "−1"], "charges_left_out_as_too_large_for_the_cell": ["+3"], "site": "3 of 6", "place_angstrom": [9.43, 5.53, 0.41], "the_host_cells_atoms_by_number_of_bonds_in_r2scan": {"Al": {"4": 16, "5": 12}, "O": {"2": 29, "3": 41}, "Si": {"4": 13, "5": 1}}, "structure_before_relaxing_made_from_the_r2scan_host": {"lattice_angstrom": [[10.836, -0.052, -0.068], [-0.042, 11.033, 0.379], [-0.039, 0.373, 11.604]], "positions_angstrom": {"Al1": [4.49, 10.91, 2.69], "Al2": [7.6, 1.71, 7.31], "Al3": [3.92, 1.87, 10.89], "Al4": [9.33, 0.58, 4.63], "Al5": [1.07, 10.72, 7.01], "Al6": [8.08, 1.33, 10.91], "Al7": [3.64, 9.95, 5.71], "Al8": [3.08, 2.95, 3.03], "Al9": [7.51, 7.66, 7.08], "Al10": [2.18, 7.51, 7.16], "Al11": [1.83, 11.22, 3.83], "Al12": [6.96, 8.62, 1.97], "Al13": [2.19, 4.21, 10.55], "Al14": [5.76, 9.87, 7.3], "Al15": [10.49, 7.97, 8.12], "Al16": [3.35, 7.99, 3.95], "Al17": [9.15, 9.67, 6.65], "Al18": [6.52, 4.99, 7.15], "Al19": [3.69, 4.76, 7.68], "Al20": [0.63, 6.58, 3.05], "Al21": [6.01, 3.89, 3.07], "Al22": [1.27, 1.67, 9.15], "Al23": [0.73, 4.82, 7.98], "Al24": [4.48, 9.98, 11.96], "Al25": [3.67, 1.08, 7.48], "Al26": [9.79, 9.84, 0.86], "Al27": [8.98, 8.54, 3.68], "Al28": [6.01, 0.95, 4.86], "O29": [10.24, 7.44, 3.68], "O30": [5.06, 4.54, 6.18], "O31": [5.78, 8.12, 7.89], "O32": [2.93, 9.26, 12.14], "O33": [4.68, 3.32, 11.36], "O34": [6.28, 11.39, 8.22], "O35": [3.66, 9.77, 3.82], "O36": [6.63, 1.58, 10.04], "O37": [5.32, 7.27, 10.34], "O38": [10.09, 2.98, 1.81], "O39": [1.07, 9.0, 7.48], "O40": [0.77, 4.08, 6.37], "O41": [5.44, 10.29, 5.57], "O42": [0.46, 4.22, 11.29], "O43": [1.55, 10.29, 2.42], "O44": [3.02, 5.22, 11.67], "O45": [6.98, 7.52, 0.69], "O46": [7.69, 6.14, 8.09], "O47": [8.68, 1.22, 3.03], "O48": [7.25, 7.9, 3.64], "O49": [4.18, 0.28, 0.52], "O50": [7.74, 1.16, 5.55], "O51": [2.31, 2.41, 10.42], "O52": [10.23, 0.45, 0.96], "O53": [0.27, 0.42, 9.72], "O54": [9.72, 9.72, 8.47], "O55": [9.01, 9.88, 4.8], "O56": [10.26, 11.16, 6.45], "O57": [3.3, 7.43, 8.5], "O58": [2.97, 8.24, 5.68], "O59": [4.37, 3.88, 2.26], "O60": [5.69, 5.25, 0.71], "O61": [5.45, 10.11, 10.52], "O62": [1.9, 0.93, 7.68], "O63": [3.3, 1.22, 3.03], "O64": [0.28, 3.15, 8.94], "O65": [5.45, 9.47, 1.87], "O66": [0.24, 5.54, 1.71], "O67": [1.48, 5.52, 4.14], "O68": [8.82, 10.72, 10.93], "O69": [1.76, 3.27, 1.99], "O70": [2.75, 5.69, 6.45], "O71": [9.67, 4.9, 9.25], "O72": [4.7, 1.49, 6.03], "O73": [7.65, 5.92, 10.69], "O74": [6.75, 6.55, 5.87], "O75": [0.23, 9.13, 12.43], "O76": [4.26, 1.16, 9.24], "O77": [7.45, 0.59, 0.84], "O78": [3.0, 3.52, 4.79], "O79": [11.04, 1.0, 3.51], "O80": [6.07, 0.63, 3.05], "O81": [3.57, 3.02, 7.27], "O82": [3.94, 10.32, 7.51], "O83": [6.73, 5.32, 3.59], "O84": [9.31, 7.89, 6.76], "O85": [5.51, 2.81, 4.39], "O86": [8.62, 9.25, 2.06], "O87": [2.08, 10.88, 5.56], "O88": [7.45, 9.45, 6.97], "O89": [6.99, 2.94, 2.04], "O90": [8.87, 1.14, 8.38], "O91": [9.55, 7.43, 9.52], "O92": [2.03, 7.73, 2.71], "O93": [0.68, 6.58, 7.8], "O94": [9.08, 2.73, 10.78], "O95": [2.31, 4.74, 8.9], "O96": [7.19, 3.38, 7.35], "O97": [5.13, 5.57, 8.38], "O98": [4.78, 7.05, 3.93], "Si99": [5.76, 0.45, 9.37], "Si100": [4.46, 3.11, 5.73], "Si101": [4.83, 7.16, 8.81], "Si102": [6.31, 6.68, 4.28], "Si103": [10.15, 1.42, 2.19], "Si104": [8.62, 6.16, 9.44], "Si105": [10.14, 3.61, 10.1], "Si106": [9.62, 10.96, 9.47], "Si107": [6.41, 6.71, 11.4], "Si108": [1.71, 8.96, 1.54], "Si109": [1.9, 4.72, 5.42], "Si110": [0.46, 4.01, 1.42], "Si111": [4.44, 4.26, 0.63], "Si112": [7.24, 1.39, 2.17], "Ag113": [9.43, 5.53, 0.41]}}, "gap_in_hse06_ev": 5.9, "gap_in_r2scan_ev": 4.75, "levels": [{"charges": "+2/+1", "above_valence_edge_in_hse06_ev": 0.35, "below_conduction_edge_in_hse06_ev": 5.55, "above_valence_edge_in_r2scan_ev": -0.4, "notes_on_hse06": ["Here a carrier lies mainly on the film's atoms beyond the defect's first neighbours at charge +2, in a trap that the film has anyway or that the defect made."]}, {"charges": "+1/0", "above_valence_edge_in_hse06_ev": 4.38, "below_conduction_edge_in_hse06_ev": 1.52, "above_valence_edge_in_r2scan_ev": 3.49}, {"charges": "0/−1", "above_valence_edge_in_hse06_ev": 4.37, "below_conduction_edge_in_hse06_ev": 1.53, "above_valence_edge_in_r2scan_ev": 3.38}, {"charges": "+1/−1", "above_valence_edge_in_hse06_ev": 4.38, "below_conduction_edge_in_hse06_ev": 1.53, "above_valence_edge_in_r2scan_ev": 3.43}], "vertical_levels": [{"from_charge": "0", "to_charge": "+1", "above_valence_edge_in_hse06_ev": 2.13, "below_conduction_edge_in_hse06_ev": 3.77}, {"from_charge": "0", "to_charge": "−1", "above_valence_edge_in_hse06_ev": 5.47, "below_conduction_edge_in_hse06_ev": 0.43}, {"from_charge": "−1", "to_charge": "0", "above_valence_edge_in_hse06_ev": 2.72, "below_conduction_edge_in_hse06_ev": 3.19}], "u_by_charge_in_hse06_ev": {"0": -0.02}, "states_in_hse06": [{"charge": "+2", "unpaired_electrons": 1, "carriers": "some trapped elsewhere in the film", "lowest_of_the_charges_tried_at_fermi_levels": "below 0.35 eV", "formation_energy_in_r2scan_ev": -0.99, "correction_included_in_hse06_ev": 1.44, "bonds_of_the_added_Ag": "O at 2.32, O at 2.35, O at 2.37 Å", "atoms_with_most_spin": [{"atom": "O82", "spin": 0.57, "from_the_added_atom_angstrom": 7.5, "bonds": "Al at 1.91, Al at 1.94, Al at 2.00 Å"}, {"atom": "O41", "spin": 0.43, "from_the_added_atom_angstrom": 7.8, "bonds": "Al at 1.82, Al at 1.84, Al at 1.90 Å"}], "unpaired_electrons_tried_in_either_method": [1], "starts": {"HSE06": 3, "r²SCAN": 17}, "largest_force_ev_per_angstrom": 0.033, "relaxed_positions_of_atoms_that_moved_over_0.15_angstrom": {"Al13": [2.35, 4.15, 10.62], "Al25": [3.67, 1.24, 7.48], "O33": [4.28, 3.51, 11.21], "O41": [5.32, 10.39, 5.7], "O44": [2.87, 5.39, 11.77], "O88": [7.46, 9.39, 6.75], "Si111": [4.29, 4.4, 0.65], "Ag113": [9.81, 6.89, 0.3]}}, {"charge": "+1", "unpaired_electrons": 0, "carriers": "on or beside the defect", "lowest_of_the_charges_tried_at_fermi_levels": "above 0.35 eV and below 4.38 eV", "formation_energy_in_r2scan_ev": -1.39, "correction_included_in_hse06_ev": 0.51, "bonds_of_the_added_Ag": "O at 2.30, O at 2.38, O at 2.55 Å", "unpaired_electrons_tried_in_either_method": [0, 2], "starts": {"HSE06": 2, "r²SCAN": 18}, "largest_force_ev_per_angstrom": 0.022, "relaxed_positions_of_atoms_that_moved_over_0.15_angstrom": {"Al13": [2.33, 4.16, 10.62], "O33": [4.23, 3.5, 11.22], "O44": [2.88, 5.42, 11.75], "Si111": [4.29, 4.39, 0.65], "Ag113": [13.01, 8.62, -1.76]}}, {"charge": "0", "unpaired_electrons": 1, "carriers": "on or beside the defect", "formation_energy_in_r2scan_ev": 2.09, "bonds_of_the_added_Ag": "O at 2.36, Al at 2.77 Å", "atoms_with_most_spin": [{"atom": "Ag113", "spin": 0.5}, {"atom": "Al4", "spin": 0.15, "from_the_added_atom_angstrom": 2.8, "bonds": "O at 1.81, O at 1.83, O at 1.86, O at 1.94, O at 2.19, Ag at 2.77 Å"}], "other_minima": [{"uncorrected_energy_over_this_in_hse06_ev": 0.43, "unpaired_electrons": 1}], "unpaired_electrons_tried_in_either_method": [1], "starts": {"HSE06": 2, "r²SCAN": 22}, "largest_force_ev_per_angstrom": 0.021, "relaxed_positions_of_atoms_that_moved_over_0.15_angstrom": {"Ag113": [9.61, 3.38, 5.31]}}, {"charge": "−1", "unpaired_electrons": 0, "carriers": "on or beside the defect", "lowest_of_the_charges_tried_at_fermi_levels": "above 4.38 eV", "formation_energy_in_r2scan_ev": 5.47, "correction_included_in_hse06_ev": -0.04, "bonds_of_the_added_Ag": "O at 2.28, Al at 2.38, O at 2.51 Å", "unpaired_electrons_tried_in_either_method": [0], "starts": {"HSE06": 2, "r²SCAN": 24}, "largest_force_ev_per_angstrom": 0.033, "relaxed_positions_of_atoms_that_moved_over_0.15_angstrom": {"Al3": [3.73, 1.91, 10.94], "Al13": [2.33, 6.22, 10.13], "O32": [2.91, 9.38, 12.24], "O33": [4.54, 3.36, 11.33], "O37": [5.53, 7.22, 10.29], "O42": [0.33, 4.28, 11.38], "O43": [1.5, 10.32, 2.56], "O44": [3.31, 5.69, 11.49], "O45": [7.11, 7.42, 0.69], "O51": [2.1, 1.92, 10.64], "O53": [0.24, 0.24, 9.62], "O57": [3.33, 7.29, 8.7], "O60": [5.84, 5.13, 0.68], "O71": [9.77, 4.84, 9.15], "O73": [7.76, 5.78, 10.66], "O91": [9.42, 7.4, 9.41], "Si104": [8.65, 6.03, 9.36], "Si107": [6.57, 6.6, 11.39], "Ag113": [11.47, 7.18, -0.7]}}], "notes_on_the_results": {"warnings": ["HSE06 often shares a hole between two O in silica, as at five of our six sites of Al there, where spin resonance finds it on one."]}}